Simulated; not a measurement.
{"formula": "NaCoRhF6", "space_group": "P312", "property": "relaxed structure and formation energy", "method": {"name": "r²SCAN+U (U = 2.3 eV on Co)", "program": "dft", "known_error": "On oxides and halides with a U in our tests, it missed measured formation enthalpies by 0.03 eV per atom and volumes by 1% on average. Its competing phases and elements may have used any of our builds. Put on one zero, their energies agreed within 0.13 meV per atom in nine of ten, but about one magnetic run in fifty ended in another state."}, "notes": ["A learned potential took the relaxation's first steps, and DFT finished it. No distortion of lower symmetry was looked for, except any that an order of spins or orbitals brings, so the crystal may be unstable against one.", "The hull is built from a list of measured and predicted phases of these elements, in the same method. Most of those were relaxed by a learned potential and then loosely by DFT, which in a few left the potential's cell as it was.", "The energies of the metals with a U, and of O₂, F₂ and Cl₂, each have a shift that is fitted to measured formation enthalpies.", "In our tests on fluorides of Cr and Co, the method favoured the metal's higher valence by about 0.2 eV per metal atom, which bears on the energy above the hull.", "The formation energy is relative to bcc Na, Co's fitted energy, fcc Rh and F₂'s fitted energy.", "Our list of phases has no other structure of this formula, so none was compared.", "In our tests on five chlorides and bromides, the gap in r²SCAN with a U was up to 1.5 eV too narrow. We have tested no fluoride, whose gap may be several eV too narrow.", "r²SCAN+U can choose the wrong magnetic order, or give one to a crystal that really has none."], "caution": "Some of these results are doubtful; see the notes after them.", "structure": {"cell": {"a": 5.315, "c": 4.764}, "sites": [["Na", "1a", 0, 0, 0], ["Co", "1d", "1/3", "2/3", 0.5], ["Rh", "1f", "2/3", "1/3", 0.5], ["F", "6l", 0.3562, 0.0089, 0.7201]], "relaxed_in": "r²SCAN+U (U = 2.3 eV on Co)", "before_relaxation": {"source": "a calculated one from the Alexandria database", "space_group": "P312", "cell": {"a": 5.39, "c": 4.882}, "sites": [["Na", "1a", 0, 0, 0], ["Co", "1d", "1/3", "2/3", 0.5], ["Rh", "1f", "2/3", "1/3", 0.5], ["F", "6l", 0.3568, 0.0072, 0.7179]]}}, "values": {"formation_energy_eV_per_atom": -2.288, "energy_above_hull_meV_per_atom": 5, "band_gap_eV": 2.61, "gap_is_direct": false, "least_direct_gap_eV": 2.63, "density_g_per_cm3": 4.26, "volume_Å3_per_atom": 12.95, "magnetic_order": "ferromagnetic", "kind_of_order_is_decided_in_this_method": false, "net_moment_μB_per_formula_unit": 3.0, "dimensions_of_bonding": 3, "is_polar": false, "nearest_neighbours_Å": {"Rh–F": 1.99, "Co–F": 2.05, "Na–F": 2.3}, "neighbours": {"Na": "6 F at 2.30 Å [NaF₆ octahedron]", "Co": "6 F at 2.05 Å [CoF₆ octahedron, angles 80 to 96°]", "Rh": "6 F at 1.99 Å [RhF₆ octahedron, angles 83 to 95°]", "F": "1 Rh at 1.99 Å, 1 Co at 2.05 Å (Rh–F–Co 99°) and 1 Na at 2.30 Å"}, "shortest_distances_of_other_pairs_Å": {"Co–Rh": 3.07, "Na–Co": 3.88, "Na–Rh": 3.88}, "lowest_mixture_of_other_formulas": [{"formula": "NaRhF4", "space_group": "P2_1/c", "share_of_atoms": 0.667, "formation_energy_eV_per_atom": -2.257, "structure_is_by_analogy": true}, {"formula": "CoF2", "space_group": "P4_2/mnm", "share_of_atoms": 0.333, "formation_energy_eV_per_atom": -2.363, "structure_is_from": "the Materials Project"}], "energy_above_that_mixture_meV_per_atom": 5}, "notes_on_the_results": {"notes": ["Another state ties with parallel spins, which are shown by convention.", "The lowest orders that were compared lie within 1 meV per magnetic atom of each other, so in this method the crystal would order only below about 10 K, if at all, unless other pairs of spins couple more strongly.", "Through its 6 F, Na shares corners with 6 Co and 6 Rh. Through its 6 F, Co shares edges with 3 Rh, and corners with 6 Na. Through its 6 F, Rh shares edges with 3 Co, and corners with 6 Na.", "The magnetic order is undecided, since the lowest states are too close to rank with confidence.", "Occupations of the d shells' natural orbitals, out of 1 for each spin, with U = 2.3 eV on Co: Co, majority 1.00 × 5 and minority 1.00 × 2, 0.09 × 2, 0.03.", "The electrons with a U may settle in several states, and this is the lowest that a search found in this cell.", "The band gap is indirect, from a point near k = (0.32, 0.32, 0.48) to a point near k = (0.66, −0.31, 0.33). At their nearest, the two edges' k-points lie 0.25 Å⁻¹ apart. Both edges of the gap belong to the minority spin. The least direct gap within one spin lies at a point near k = (0.66, −0.32, 0.36). Here k is in the reciprocal axes of the conventional cell."]}, "run_times": {"relaxation_and_ground_state": ["The learned potential PET-OMat, first guess at the structure, which DFT may not use (9 atoms): 9 s on 4 vCPUs (AMD EPYC).", "r²SCAN+U single point, 9 runs (spin-polarised): from 8 s (9 atoms, 4×4×4 k-mesh, light settings) to 48 s (9 atoms, 392 k-points) on 4 vCPUs (Intel Xeon), summing to 3.4 min.", "r²SCAN+U single point, 2 runs (spin-polarised): 12 s (18 atoms, 196 k-points) and 15 s (36 atoms, 16 k-points, light settings) on 16 vCPUs (Intel Xeon).", "r²SCAN+U search for the lowest filling of the orbitals, 2 runs (9 atoms, 3×3×3 k-mesh, spin-polarised, light settings): 8 to 32 s each on 4 vCPUs (Intel Xeon).", "r²SCAN+U relaxation (9 atoms, 96 k-points, spin-polarised, 6 steps): 26 s on 4 vCPUs (Intel Xeon).", "r²SCAN+U single point (9 atoms, 4×4×4 k-mesh, light settings): 7 s on 4 vCPUs (Intel Xeon).", "r²SCAN+U single point with band energies (9 atoms, 392 k-points, bands at 84 k-points, spin-polarised): 20 s on 16 vCPUs (Intel Xeon).", "r²SCAN+U single point with band energies, 2 runs (9 atoms, 392 k-points, spin-polarised): 50 s (bands at 24 k-points) and 54 s (bands at 45 k-points) on 4 vCPUs (Intel Xeon).", "Together these used 38 vCPU-minutes."]}}